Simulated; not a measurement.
{"subject": "A step of wet etching: the Si–N bond of Si(NH₂)₃–NHSiH₃, attacked in water by HF, with 3 further water molecules", "context": "The cluster is a free molecule that stands for one site of silicon nitride, with no lattice to hold it. The etchant is met in dilute HF. Clusters and etchants are crossed systematically, so this needn't be a workable etch, and one step's rate isn't a film's etch rate.", "cluster_smiles": "N[Si:1](N)(N)[NH:2][SiH3]", "etchant_smiles": "[FH:3]", "numbered_atoms": "1 is the centre, 2 leaves it, and 3 or an atom like it attacks. Protons on N, O, S and halogens are free to move, so the names are of the starting forms.", "total_charge": 0, "method": {"search": "A learned potential (OrbMol-v2), with a correction for the solvent that we fitted to DFT, searched at random for the complexes, intermediates and saddles, with protons passing directly or by way of the other molecules. It kept only paths on which the named etchant breaks the named bond, though a water may bind the centre too, and which leave the cluster's other bonds whole. So an attack by another of the molecules, on another bond or on a capping group may be faster. Most of that search ran on a quicker network that we taught to copy the potential, which then refined the lowest. All structures are closed shells, so no path by way of radicals, or of the solid's own electrons and holes, was searched.", "structures_and_vibrations": "B3LYP-D4 in PySCF, in a C-PCM continuum of water with SMD's radii (but at least 2 Å for metals), then converged the lowest candidates, followed each saddle downhill to both its ends by relaxations in short steps, and gave the vibrations, by differences of its forces. Its basis is def2-SVP on H to F, and def2-TZVP on heavier atoms without the main groups' f functions, with diffuse functions on N, chalcogens and halogens. Every structure, vibration and energy here is from DFT or beyond. ", "energies": "Final energies are single points by PySCF, in the def2-TZVPD basis with density fitting, in SMD's continuum of water at 25 °C, with SMD18's radii for Br and I and at least 2 Å for each metal. Elements past Kr have def2's scalar-relativistic core potentials, and there is no other relativity, no spin–orbit coupling and no counterpoise correction. The second continuum is C-PCM, with 1.2 times the van der Waals radii (1.32 Å for H, and at least 2.4 Å for metals) and no surface tensions. The values in a vacuum are on the same structures. There most ions with two or more negative charges don't bind their last electrons, which only the basis holds in. CCSD(T) is a composite estimate of its basis limit in a vacuum, with ωB97M-V's solvation energy added: Hartree–Fock in quadruple zeta, MP2's correlation extrapolated from triple and quadruple zeta (both by PySCF), and Psi4's DLPNO-CCSD(T) less its local MP2 in triple zeta, with its normal cut-offs, but for a tight one on pairs and looser ones on triples. The bases are jun-cc-pV(n+d)Z for H, B to F and Al to Cl, cc-pwCVnZ for the d block, and aug-cc-pwCVnZ less its highest diffuse shell for the heavier p block, with core potentials from Cu on. The d block's outer cores and the heavier p block's d shells are correlated, and other cores are frozen. On 14 small reactions of ours, the local approximation was 0.014 eV (0.6% of their mean size) from canonical CCSD(T) on average, and at most 0.04 eV (3%), and bound every complex a little too weakly.", "charges_and_bond_orders": "Charges, Wiberg's bond orders (both in intrinsic atomic orbitals) and frontier levels are ωB97M-V's in SMD. Atoms are numbered by their lines in that point's own structure, and angles are in degrees.", "free_energies": "A free energy adds to each method's energy the zero-point and thermal terms of a rigid rotor and harmonic oscillator, with Grimme's free-rotor entropy for soft modes, at 1 mol/L. Each state is the lowest arrangement that was found for it, with no symmetry number or entropy of conformers, so values are for one bond. Changes of conformer and of hydrogen bonds, the moves of protons away from an intermediate's centre or within the reactants' and products' complexes, and a metal's uptake of water are all taken to be fast.", "barriers_and_rates": "The barrier is the largest rise in free energy along the path, from the separate reactants, their complex, or any intermediate that is reached before that rise's top. B3LYP-D4, with estimated thermal terms, judges which minima off the path are so reached. But where such a minimum seemed deep enough to raise the barrier, and its way in lay within about 30 kJ/mol of that top, ωB97M-V at 25 °C settles it for all methods. Every method's barrier is along the path that is lowest by ωB97M-V, which needn't be its own lowest. Rates are Eyring's, with no tunnelling or recrossing. The continuum is that of pure water at 25 °C at every temperature, which is a rough stand-in for a hot or concentrated bath, and its own entropy is counted in the energy. Bringing molecules together costs a gas's entropy here, so a barrier from the separate reactants probably grows too fast with temperature, by roughly 15 kJ/mol in 100 K, and these rates give no reliable activation energy."}, "known_errors": "These calculations missed their check against measurements, in every method. On 31 measured rates of molecules in water, ωB97M-V's barriers are 13 kJ/mol (17%) off on average, which is over a hundredfold in rate. It orders 49 of 53 clearly different pairs of molecules' rates rightly, but its differences are about as far off as the measured ones are large. Against 19 etch rates of Si, Ge and their compounds, each taken as one site's barrier, it's 27 kJ/mol (30%) off, and orders only 16 of 21 clear pairs rightly, so it doesn't predict selectivities. Its 22 activation energies are 30 kJ/mol (51%) too low on average. No molecule tested an oxidation, fluoride's attack on Si, or any bond of Si or Ge but Si–O, and nothing tested HfO₂, ZrO₂, a low-k film or any III–V compound but AlN. For Si–N bonds, ωB97M-V's barriers are 38 kJ/mol (40%) too low on average against six etch rates of silicon nitride, and they wrongly make it faster than silica in dilute HF. In our own tests, three new searches in place of the one, with an earlier and less thorough way of following them up, moved 102 barriers by 4 kJ/mol (6%) on average, 13 of them by over 10, and by at most 26. Converging and vibrating the structures again in a triple-zeta basis on every atom moved 21 smaller cases' barriers by 1.2 kJ/mol (1.4%) on average, and by at most 4. The forces leave out the grid's response. Adding it, on a finer grid, moved 34 structures' free energies by 0.3 kJ/mol on average (0.4% of a typical barrier), and by at most 3.", "separate_reactants": {"about": "The zero of every level is the cluster alone at 1 mol/L, and the etchant together with its waters at 1 mol/L, each in the continuum.", "cluster": {"centre": "Si2", "centre's_charge": 1.74, "centre's_neighbours": [{"atoms": "Si2–N5", "group": "NH(Si), which leaves", "length_ang": 1.733, "bond_order": 0.74, "charge": -1.2, "hydrogen_bonds_accepted": 0}, {"atoms": "Si2–N1", "group": "NH₂", "length_ang": 1.723, "bond_order": 0.79, "charge": -1.05, "hydrogen_bonds_accepted": 0, "angle_from_the_leaving_atom": 103}, {"atoms": "Si2–N3", "group": "NH₂", "length_ang": 1.719, "bond_order": 0.81, "charge": -1.06, "hydrogen_bonds_accepted": 0, "angle_from_the_leaving_atom": 121}, {"atoms": "Si2–N4", "group": "NH₂", "length_ang": 1.72, "bond_order": 0.81, "charge": -1.05, "hydrogen_bonds_accepted": 0, "angle_from_the_leaving_atom": 104}], "highest_filled_eV": -9.282, "lowest_empty_eV": 0.824}, "etchant_with_its_waters": {"molecules": "HF + 3 H₂O", "highest_filled_eV": -11.694}}, "mechanism": "associative: the centre takes a new group, and the bond breaks afterwards", "lowest_path_found": [{"point": "the reactants' complex", "molecules": "Si₂H₁₁N₄⁺ + F⁻ + 3 H₂O", "free_energy_at_25_C_kJ_per_mol": {"ωB97M-V": 2.8, "PBE0-D3(BJ)": -4.4, "r²SCAN-D4": -5.9, "LC-ωPBE-D3(BJ)": -1.6, "CCSD(T)": 8.8, "ωB97M-V in C-PCM": 12.0}, "energy_without_thermal_terms_by_ωB97M-V_kJ_per_mol": -64.2, "centre": "Si2", "centre's_charge": 1.77, "centre's_neighbours": [{"atoms": "Si2–N5", "group": "NH(Si), which leaves", "length_ang": 1.692, "bond_order": 0.85, "charge": -1.19, "hydrogen_bonds_accepted": 0}, {"atoms": "Si2–N1", "group": "NH₂", "length_ang": 1.717, "bond_order": 0.81, "charge": -1.02, "hydrogen_bonds_accepted": 1, "angle_from_the_leaving_atom": 109}, {"atoms": "Si2–N3", "group": "NH₂", "length_ang": 1.7, "bond_order": 0.86, "charge": -1.04, "hydrogen_bonds_accepted": 0, "angle_from_the_leaving_atom": 108}, {"atoms": "Si2–N4", "group": "NH₃", "length_ang": 1.835, "bond_order": 0.57, "charge": -0.81, "hydrogen_bonds_accepted": 0, "angle_from_the_leaving_atom": 112}]}, {"point": "saddle 1", "what": "Between the two ends of its descents, Si2–F7 forms.", "unstable_mode_per_cm": "118i", "that_mode_mostly_changes": ["Si2–F7"], "free_energy_at_25_C_kJ_per_mol": {"ωB97M-V": 6.7, "PBE0-D3(BJ)": 12.6, "r²SCAN-D4": 5.3, "LC-ωPBE-D3(BJ)": 8.5, "CCSD(T)": 13.8, "ωB97M-V in C-PCM": 20.5}, "energy_without_thermal_terms_by_ωB97M-V_kJ_per_mol": -58.9, "centre": "Si2", "centre's_charge": 1.75, "centre's_neighbours": [{"atoms": "Si2–N5", "group": "NH(Si), which leaves", "length_ang": 1.706, "bond_order": 0.82, "charge": -1.17, "hydrogen_bonds_accepted": 0}, {"atoms": "Si2–N1", "group": "NH₃", "length_ang": 1.871, "bond_order": 0.51, "charge": -0.77, "hydrogen_bonds_accepted": 0, "angle_from_the_leaving_atom": 108}, {"atoms": "Si2–N3", "group": "NH₂", "length_ang": 1.722, "bond_order": 0.81, "charge": -1.06, "hydrogen_bonds_accepted": 0, "angle_from_the_leaving_atom": 104}, {"atoms": "Si2–N4", "group": "NH₂", "length_ang": 1.718, "bond_order": 0.82, "charge": -1.01, "hydrogen_bonds_accepted": 1, "angle_from_the_leaving_atom": 129}, {"atoms": "Si2–F7", "group": "F", "length_ang": 2.348, "bond_order": 0.14, "charge": -0.66, "hydrogen_bonds_accepted": 2, "angle_from_the_leaving_atom": 78}]}, {"point": "intermediate 1", "what": "an adduct", "molecules": "Si₂H₁₁N₄F + 3 H₂O", "free_energy_at_25_C_kJ_per_mol": {"ωB97M-V": -49.3, "PBE0-D3(BJ)": -48.7, "r²SCAN-D4": -53.5, "LC-ωPBE-D3(BJ)": -51.2, "CCSD(T)": -48.6, "ωB97M-V in C-PCM": -41.2}, "energy_without_thermal_terms_by_ωB97M-V_kJ_per_mol": -117.5, "centre": "Si2", "centre's_charge": 1.77, "centre's_neighbours": [{"atoms": "Si2–N5", "group": "NH(Si), which leaves", "length_ang": 1.74, "bond_order": 0.74, "charge": -1.18, "hydrogen_bonds_accepted": 0}, {"atoms": "Si2–N1", "group": "NH₂", "length_ang": 1.757, "bond_order": 0.73, "charge": -1.0, "hydrogen_bonds_accepted": 1, "angle_from_the_leaving_atom": 119}, {"atoms": "Si2–N3", "group": "NH₃", "length_ang": 2.003, "bond_order": 0.42, "charge": -0.78, "hydrogen_bonds_accepted": 0, "angle_from_the_leaving_atom": 89}, {"atoms": "Si2–N4", "group": "NH₂", "length_ang": 1.753, "bond_order": 0.74, "charge": -1.0, "hydrogen_bonds_accepted": 1, "angle_from_the_leaving_atom": 119}, {"atoms": "Si2–F7", "group": "F", "length_ang": 1.726, "bond_order": 0.47, "charge": -0.64, "hydrogen_bonds_accepted": 0, "angle_from_the_leaving_atom": 90}]}, {"point": "saddle 2", "what": "Between the two ends of its descents, H17 moves from O8 to N5.", "unstable_mode_per_cm": "276i", "that_mode_mostly_changes": ["O8–H17", "N5–H17"], "free_energy_at_25_C_kJ_per_mol": {"ωB97M-V": 4.6, "PBE0-D3(BJ)": 0.1, "r²SCAN-D4": -8.2, "LC-ωPBE-D3(BJ)": -1.2, "CCSD(T)": 9.1, "ωB97M-V in C-PCM": 10.9}, "energy_without_thermal_terms_by_ωB97M-V_kJ_per_mol": -55.9, "note": "By ωB97M-V, with the thermal terms, it lies under a neighbouring minimum, and so is no barrier from that side.", "centre": "Si2", "centre's_charge": 1.77, "centre's_neighbours": [{"atoms": "Si2–N5", "group": "NH₂(Si), which leaves", "length_ang": 1.851, "bond_order": 0.54, "charge": -1.02, "hydrogen_bonds_accepted": 0}, {"atoms": "Si2–N1", "group": "NH₂", "length_ang": 1.712, "bond_order": 0.84, "charge": -1.03, "hydrogen_bonds_accepted": 0, "angle_from_the_leaving_atom": 116}, {"atoms": "Si2–N3", "group": "NH₃", "length_ang": 1.985, "bond_order": 0.43, "charge": -0.77, "hydrogen_bonds_accepted": 0, "angle_from_the_leaving_atom": 89}, {"atoms": "Si2–N4", "group": "NH₂", "length_ang": 1.716, "bond_order": 0.81, "charge": -1.04, "hydrogen_bonds_accepted": 0, "angle_from_the_leaving_atom": 112}, {"atoms": "Si2–F7", "group": "F", "length_ang": 1.713, "bond_order": 0.48, "charge": -0.66, "hydrogen_bonds_accepted": 0, "angle_from_the_leaving_atom": 90}], "other_changing_bonds": [{"atoms": "N5–H17", "length_ang": 1.166, "bond_order": 0.56}, {"atoms": "O8–H17", "length_ang": 1.39, "bond_order": 0.29}]}, {"point": "intermediate 2", "what": "an adduct", "molecules": "Si₂H₁₂N₄F⁺ + OH⁻ + 2 H₂O", "free_energy_at_25_C_kJ_per_mol": {"ωB97M-V": 9.0, "PBE0-D3(BJ)": 5.0, "r²SCAN-D4": -2.6, "LC-ωPBE-D3(BJ)": 3.5, "CCSD(T)": 13.6, "ωB97M-V in C-PCM": 16.3}, "energy_without_thermal_terms_by_ωB97M-V_kJ_per_mol": -57.1, "centre": "Si2", "centre's_charge": 1.77, "centre's_neighbours": [{"atoms": "Si2–N5", "group": "NH₂(Si), which leaves", "length_ang": 1.864, "bond_order": 0.52, "charge": -0.99, "hydrogen_bonds_accepted": 0}, {"atoms": "Si2–N1", "group": "NH₂", "length_ang": 1.711, "bond_order": 0.85, "charge": -1.03, "hydrogen_bonds_accepted": 0, "angle_from_the_leaving_atom": 116}, {"atoms": "Si2–N3", "group": "NH₃", "length_ang": 1.974, "bond_order": 0.44, "charge": -0.78, "hydrogen_bonds_accepted": 0, "angle_from_the_leaving_atom": 90}, {"atoms": "Si2–N4", "group": "NH₂", "length_ang": 1.715, "bond_order": 0.81, "charge": -1.04, "hydrogen_bonds_accepted": 0, "angle_from_the_leaving_atom": 111}, {"atoms": "Si2–F7", "group": "F", "length_ang": 1.711, "bond_order": 0.48, "charge": -0.66, "hydrogen_bonds_accepted": 0, "angle_from_the_leaving_atom": 89}]}, {"point": "saddle 3", "what": "Between the two ends of its descents, H22 moves from N1 to O8.", "unstable_mode_per_cm": "612i", "that_mode_mostly_changes": ["O8–H22", "N1–H22"], "free_energy_at_25_C_kJ_per_mol": {"ωB97M-V": 12.2, "PBE0-D3(BJ)": 8.0, "r²SCAN-D4": -1.3, "LC-ωPBE-D3(BJ)": 6.8, "CCSD(T)": 17.4, "ωB97M-V in C-PCM": 23.1}, "energy_without_thermal_terms_by_ωB97M-V_kJ_per_mol": -49.7, "centre": "Si2", "centre's_charge": 1.77, "centre's_neighbours": [{"atoms": "Si2–N5", "group": "NH₂(Si), which leaves", "length_ang": 2.023, "bond_order": 0.41, "charge": -0.95, "hydrogen_bonds_accepted": 0}, {"atoms": "Si2–N1", "group": "NH₃", "length_ang": 1.831, "bond_order": 0.57, "charge": -0.86, "hydrogen_bonds_accepted": 0, "angle_from_the_leaving_atom": 88}, {"atoms": "Si2–N3", "group": "NH₂", "length_ang": 1.709, "bond_order": 0.84, "charge": -1.04, "hydrogen_bonds_accepted": 0, "angle_from_the_leaving_atom": 90}, {"atoms": "Si2–N4", "group": "NH₂", "length_ang": 1.72, "bond_order": 0.81, "charge": -1.03, "hydrogen_bonds_accepted": 0, "angle_from_the_leaving_atom": 88}, {"atoms": "Si2–F7", "group": "F", "length_ang": 1.72, "bond_order": 0.48, "charge": -0.64, "hydrogen_bonds_accepted": 1, "angle_from_the_leaving_atom": 177}], "other_changing_bonds": [{"atoms": "N1–H22", "length_ang": 1.202, "bond_order": 0.53}, {"atoms": "O8–H22", "length_ang": 1.329, "bond_order": 0.34}]}, {"point": "intermediate 3", "what": "an adduct", "molecules": "Si₂H₁₁N₄F + 3 H₂O", "free_energy_at_25_C_kJ_per_mol": {"ωB97M-V": -7.4, "PBE0-D3(BJ)": -8.8, "r²SCAN-D4": -12.4, "LC-ωPBE-D3(BJ)": -7.8, "CCSD(T)": -4.7, "ωB97M-V in C-PCM": -0.3}, "energy_without_thermal_terms_by_ωB97M-V_kJ_per_mol": -79.4, "centre": "Si2", "centre's_charge": 1.77, "centre's_neighbours": [{"atoms": "Si2–N5", "group": "NH₂(Si), which leaves", "length_ang": 2.078, "bond_order": 0.37, "charge": -0.95, "hydrogen_bonds_accepted": 0}, {"atoms": "Si2–N1", "group": "NH₂", "length_ang": 1.76, "bond_order": 0.73, "charge": -1.0, "hydrogen_bonds_accepted": 1, "angle_from_the_leaving_atom": 89}, {"atoms": "Si2–N3", "group": "NH₂", "length_ang": 1.731, "bond_order": 0.8, "charge": -1.04, "hydrogen_bonds_accepted": 0, "angle_from_the_leaving_atom": 88}, {"atoms": "Si2–N4", "group": "NH₂", "length_ang": 1.758, "bond_order": 0.73, "charge": -1.01, "hydrogen_bonds_accepted": 1, "angle_from_the_leaving_atom": 87}, {"atoms": "Si2–F7", "group": "F", "length_ang": 1.714, "bond_order": 0.49, "charge": -0.66, "hydrogen_bonds_accepted": 0, "angle_from_the_leaving_atom": 179}]}, {"point": "saddle 4", "what": "Between the two ends of its descents, Si2–N5 breaks.", "unstable_mode_per_cm": "88i", "that_mode_mostly_changes": ["Si2–N5"], "free_energy_at_25_C_kJ_per_mol": {"ωB97M-V": -8.0, "PBE0-D3(BJ)": -6.8, "r²SCAN-D4": -11.2, "LC-ωPBE-D3(BJ)": -4.0, "CCSD(T)": -3.6, "ωB97M-V in C-PCM": -2.0}, "energy_without_thermal_terms_by_ωB97M-V_kJ_per_mol": -69.7, "note": "By ωB97M-V, with the thermal terms, it lies under a neighbouring minimum, and so is no barrier from that side.", "centre": "Si2", "centre's_charge": 1.82, "centre's_neighbours": [{"atoms": "Si2–N5", "group": "NH₂(Si), which leaves", "length_ang": 2.562, "bond_order": 0.17, "charge": -1.0, "hydrogen_bonds_accepted": 0}, {"atoms": "Si2–N1", "group": "NH₂", "length_ang": 1.74, "bond_order": 0.75, "charge": -1.0, "hydrogen_bonds_accepted": 1, "angle_from_the_leaving_atom": 84}, {"atoms": "Si2–N3", "group": "NH₂", "length_ang": 1.712, "bond_order": 0.82, "charge": -1.04, "hydrogen_bonds_accepted": 0, "angle_from_the_leaving_atom": 83}, {"atoms": "Si2–N4", "group": "NH₂", "length_ang": 1.739, "bond_order": 0.75, "charge": -1.01, "hydrogen_bonds_accepted": 1, "angle_from_the_leaving_atom": 80}, {"atoms": "Si2–F7", "group": "F", "length_ang": 1.661, "bond_order": 0.56, "charge": -0.62, "hydrogen_bonds_accepted": 0, "angle_from_the_leaving_atom": 179}]}, {"point": "the products' complex", "molecules": "SiH₈N₃OF + SiH₅N + 2 H₂O", "free_energy_at_25_C_kJ_per_mol": {"ωB97M-V": -78.0, "PBE0-D3(BJ)": -74.2, "r²SCAN-D4": -84.5, "LC-ωPBE-D3(BJ)": -76.1, "CCSD(T)": -77.8, "ωB97M-V in C-PCM": -73.0}, "energy_without_thermal_terms_by_ωB97M-V_kJ_per_mol": -143.1, "centre": "Si2", "centre's_charge": 1.81, "centre's_neighbours": [{"atoms": "Si2–N5", "group": "NH₂(Si), which leaves", "length_ang": 3.916, "bond_order": 0, "charge": -1.01, "hydrogen_bonds_accepted": 1}, {"atoms": "Si2–N1", "group": "NH₂", "length_ang": 1.72, "bond_order": 0.81, "charge": -1.05, "hydrogen_bonds_accepted": 0}, {"atoms": "Si2–N3", "group": "NH₃", "length_ang": 2.017, "bond_order": 0.39, "charge": -0.77, "hydrogen_bonds_accepted": 0}, {"atoms": "Si2–N4", "group": "NH₂", "length_ang": 1.76, "bond_order": 0.71, "charge": -1.01, "hydrogen_bonds_accepted": 1}, {"atoms": "Si2–F7", "group": "F", "length_ang": 1.711, "bond_order": 0.49, "charge": -0.65, "hydrogen_bonds_accepted": 0}, {"atoms": "Si2–O8", "group": "OH", "length_ang": 1.679, "bond_order": 0.69, "charge": -0.91, "hydrogen_bonds_accepted": 1}]}], "net_reaction": {"about": "That bond's reaction with the neutral reagent, between separate molecules in the continuum with no explicit water, each at 1 mol/L but for water, which is pure. Against eight measured equilibria, ωB97M-V's net reactions are 28 kJ/mol (109%) too favourable for the four in which HF replaces a borate's OH, and 6 (47%) off on average for the rest. Against the NBS tables (Wagman et al., J. Phys. Chem. Ref. Data 11, Suppl. 2, 1982), ωB97M-V in SMD hydrates a lone HF 14 kJ/mol (43%) too weakly, and a water 4 kJ/mol (16%) too strongly, which by itself makes the side with HF too high.", "smiles": "F + N[Si](N)(N)N[SiH3] >> N[SiH3] + N[Si](N)(N)F", "free_energy_at_25_C_kJ_per_mol": {"ωB97M-V": -86.1, "PBE0-D3(BJ)": -81.1, "r²SCAN-D4": -89.2, "LC-ωPBE-D3(BJ)": -81.9, "CCSD(T)": -83.0, "ωB97M-V in C-PCM": -86.6}, "energy_without_thermal_terms_by_ωB97M-V_kJ_per_mol": -73.3}, "other_saddles_or_held_points": {"about": "These are the structures' own B3LYP-D4 energies, with no thermal terms, above the reactants' complex. None is on the paths above.", "list": [{"between": ["intermediate 3", "intermediate 1"], "is_a_saddle": true, "energy_kJ_per_mol": 53.7, "changing_bonds_ang": ["N–H 1.09", "O–H 1.58", "O–H 1.23", "O–H 1.20"]}, {"between": ["the products' complex", "intermediate 2"], "is_a_saddle": true, "energy_kJ_per_mol": 53.8, "changing_bonds_ang": ["Si–N 2.06", "N–H 1.20", "O–H 1.33"]}]}, "starts_in_the_search": 9774, "series": ["Si–NHSiH₃, with NH₂ or OH on the centre, in which what changes is the number of OH groups on the centre", "Si–NHSiH₃, with NH₂ or F on the centre, in which what changes is the number of F groups on the centre", "Si–NHSiH₃, with NH₂ or H on the centre, in which what changes is the number of H groups on the centre", "Si–NHSiH₃, with NH₂ or CH₃ on the centre, in which what changes is the number of CH₃ groups on the centre", "Si–NHSiH₃, with NH₂ or SiH₃ on the centre, in which what changes is the number of SiH₃ groups on the centre", "Si–NHSiH₃, with NH₂ or OSiH₃ on the centre, in which what changes is the number of OSiH₃ groups on the centre", "Si(NH₂)–NHSiH₃, with NH₂ or NHSiH₃ on the centre, in which what changes is the number of NHSiH₃ groups on the centre", "Si(NH₂)₃ bound to N, in which what changes is the group that leaves", "Si(NH₂)₃ bound to SiH₃ through a bridge, in which what changes is the bridge", "Si(NH₂)₃–NHSiH₃ with each etchant"], "structures_ang": {"the separate cluster": ["N -0.501 1.489 0.628", "Si 0.413 0.029 0.599", "N 2.025 0.571 0.354", "N 0.536 -1.035 1.945", "N -0.399 -0.903 -0.616", "Si -1.293 -0.331 -1.976", "H -0.137 2.301 1.121", "H -1.515 1.454 0.710", "H 2.795 -0.093 0.399", "H 2.219 1.297 -0.332", "H -0.263 -1.604 2.216", "H 1.068 -0.753 2.766", "H -0.229 -1.908 -0.598", "H -1.598 -1.494 -2.849", "H -0.539 0.672 -2.774", "H -2.581 0.309 -1.592"], "the reactants' complex": ["N 1.499 -0.043 1.766", "Si 1.094 0.920 0.403", "N 1.977 2.283 -0.099", "N -0.483 1.674 0.960", "N 0.866 -0.092 -0.934", "Si 0.850 0.332 -2.618", "F -2.390 -0.089 1.079", "O -2.532 -1.174 -1.275", "O -0.742 -1.872 2.130", "O -0.429 -2.854 -0.494", "H 2.286 -0.684 1.651", "H 1.586 0.424 2.670", "H 2.890 2.163 -0.536", "H -1.444 -1.254 1.801", "H -1.281 0.952 1.019", "H -0.415 2.114 1.887", "H 0.561 -1.054 -0.738", "H 2.188 0.775 -3.087", "H -0.109 1.428 -2.908", "H 0.450 -0.879 -3.373", "H 1.945 3.154 0.428", "H -3.410 -1.570 -1.370", "H -0.801 2.411 0.318", "H -0.493 -2.644 0.466", "H 0.067 -1.310 2.102", "H -1.197 -2.371 -0.874", "H -2.535 -0.738 -0.376"], "saddle 1": ["N -0.523 1.032 -1.458", "Si -0.715 -0.692 -0.758", "N -1.380 -1.575 -2.080", "N 0.850 -1.387 -0.628", "N -1.975 -0.664 0.391", "Si -2.159 0.191 1.888", "F 0.208 0.595 0.974", "O 2.427 0.598 -2.049", "O 1.686 -0.619 2.792", "O 2.281 2.083 0.324", "H 0.390 1.129 -1.935", "H -0.545 1.748 -0.724", "H -2.323 -1.375 -2.405", "H -0.786 -1.841 -2.863", "H 0.940 -2.344 -0.965", "H 1.371 -1.263 0.236", "H -2.766 -1.260 0.144", "H -3.557 -0.129 2.308", "H -2.096 1.668 1.771", "H -1.294 -0.267 3.001", "H 2.978 1.927 0.978", "H 2.020 -0.215 -1.669", "H -1.253 1.251 -2.144", "H 1.089 -1.132 3.356", "H 1.088 -0.170 2.142", "H 1.511 1.535 0.629", "H 2.532 1.176 -1.260"], "intermediate 1": ["N -0.391 1.901 0.630", "Si 0.510 0.661 -0.228", "N 0.837 -0.252 1.525", "N 2.245 0.748 -0.464", "N -0.339 -0.758 -0.772", "Si -1.123 -0.953 -2.293", "F 0.211 1.430 -1.744", "O -2.957 0.913 1.013", "O 2.988 -1.698 -1.655", "O -1.827 -1.111 2.498", "H -0.493 2.784 0.130", "H -0.143 2.105 1.598", "H 1.407 -1.096 1.412", "H 1.330 0.338 2.201", "H 2.562 1.442 -1.139", "H 2.851 0.786 0.355", "H -0.438 -1.549 -0.140", "H -1.731 -2.312 -2.297", "H -0.204 -0.873 -3.459", "H -2.221 0.023 -2.532", "H -0.049 -0.550 1.972", "H -2.053 1.298 0.809", "H -3.283 0.575 0.165", "H 2.739 -0.826 -1.238", "H 3.948 -1.648 -1.771", "H -2.055 -0.964 3.428", "H -2.322 -0.414 2.000"], "saddle 2": ["N -0.511 0.589 -2.510", "Si -0.165 -0.687 -1.422", "N 1.208 0.471 -0.576", "N 0.990 -1.955 -1.472", "N -1.120 -0.681 0.163", "Si -0.890 -2.118 1.211", "F -1.364 -1.684 -2.132", "O -0.718 1.319 1.703", "O 1.654 0.501 2.515", "O 0.038 3.207 0.072", "H -0.023 1.477 -2.553", "H -1.171 0.469 -3.271", "H 1.522 0.172 0.357", "H 0.883 1.443 -0.458", "H 1.970 -1.866 -1.226", "H 0.782 -2.842 -1.921", "H -0.959 0.249 0.848", "H -1.210 -3.353 0.468", "H 0.505 -2.118 1.687", "H -1.822 -1.961 2.352", "H -2.115 -0.627 -0.090", "H -1.452 1.422 2.325", "H -0.347 2.554 0.740", "H 2.046 0.516 -1.164", "H 0.737 0.854 2.297", "H 2.205 1.289 2.628", "H -0.671 3.360 -0.569"], "intermediate 2": ["N -0.436 0.454 -2.599", "Si -0.044 -0.700 -1.399", "N 1.203 0.609 -0.607", "N 1.184 -1.893 -1.296", "N -1.069 -0.640 0.157", "Si -0.859 -2.033 1.283", "F -1.157 -1.825 -2.051", "O -0.729 1.451 1.690", "O 1.689 0.750 2.400", "O -0.224 3.228 -0.129", "H -0.023 1.376 -2.689", "H -1.076 0.236 -3.355", "H 1.525 0.394 0.348", "H 0.793 1.556 -0.552", "H 2.147 -1.716 -1.031", "H 1.053 -2.822 -1.684", "H -0.947 0.275 0.782", "H -1.087 -3.299 0.561", "H 0.502 -1.956 1.844", "H -1.871 -1.859 2.349", "H -2.053 -0.614 -0.139", "H -1.444 1.558 2.332", "H -0.514 2.605 0.619", "H 2.044 0.692 -1.186", "H 0.728 1.020 2.234", "H 1.637 -0.097 2.864", "H -0.971 3.248 -0.745"], "saddle 3": ["N 1.520 -0.616 -0.323", "Si 0.619 0.954 -0.045", "N 1.414 2.101 0.943", "N -0.963 1.059 -0.710", "N -0.207 0.108 1.596", "Si -1.530 0.986 2.446", "F 1.319 1.597 -1.479", "O 0.079 -2.139 -1.736", "O 0.568 -0.274 -3.662", "O -1.357 -2.319 0.487", "H 2.388 -0.448 -0.839", "H 1.783 -1.122 0.527", "H 0.545 -0.117 2.259", "H 1.352 2.169 1.953", "H -1.736 0.466 -0.426", "H -1.070 1.348 -1.679", "H -0.590 -0.815 1.290", "H -2.784 0.678 1.730", "H -1.591 0.479 3.835", "H -1.240 2.431 2.440", "H 2.008 2.819 0.541", "H 0.873 -1.375 -0.993", "H 0.547 -2.966 -1.923", "H 0.356 -1.004 -3.019", "H 0.864 0.457 -3.091", "H -2.286 -2.143 0.279", "H -0.881 -2.314 -0.400"], "intermediate 3": ["N 1.003 -0.074 1.128", "Si 0.920 0.862 -0.360", "N 2.163 0.750 -1.559", "N -0.573 1.753 -0.624", "N -0.006 -0.762 -1.268", "Si 0.943 -2.237 -1.635", "F 1.674 2.190 0.418", "O -2.566 1.045 1.210", "O -2.330 -1.542 0.351", "O -0.693 0.641 3.216", "H 1.853 0.110 1.662", "H 0.875 -1.083 1.094", "H -0.427 -0.420 -2.140", "H 2.847 1.501 -1.607", "H -1.090 1.567 -1.483", "H -0.467 2.763 -0.534", "H -0.821 -1.020 -0.674", "H 1.715 -1.988 -2.869", "H 0.003 -3.363 -1.843", "H 1.827 -2.526 -0.489", "H 2.008 0.356 -2.483", "H -1.873 1.343 0.554", "H -2.049 0.974 2.044", "H -2.490 -0.633 0.718", "H -2.044 -2.070 1.111", "H -0.324 1.446 3.608", "H -0.077 0.416 2.457"], "saddle 4": ["N 1.010 0.028 1.108", "Si 1.030 1.027 -0.318", "N 2.202 0.735 -1.531", "N -0.513 1.741 -0.684", "N -0.128 -0.981 -1.409", "Si 0.753 -2.490 -1.560", "F 1.755 2.348 0.379", "O -2.449 1.139 1.266", "O -2.468 -1.488 0.484", "O -0.489 0.994 3.253", "H 1.931 -0.052 1.543", "H 0.629 -0.912 1.028", "H -0.440 -0.617 -2.314", "H 2.028 0.157 -2.346", "H -0.984 1.434 -1.533", "H -0.489 2.762 -0.688", "H -0.969 -1.084 -0.822", "H 1.879 -2.278 -2.498", "H -0.087 -3.607 -2.068", "H 1.262 -2.856 -0.218", "H 2.854 1.487 -1.749", "H -1.787 1.386 0.563", "H -1.902 1.143 2.084", "H -2.500 -0.561 0.832", "H -2.077 -2.008 1.202", "H 0.088 0.694 2.492", "H -0.139 1.861 3.507"], "the products' complex": ["N 1.442 0.559 -2.181", "Si 0.184 -0.015 -1.158", "N 0.993 -1.859 -1.279", "N -1.324 -0.712 -1.739", "N -0.072 2.020 2.178", "Si 1.304 3.082 2.070", "F -0.517 1.539 -1.018", "O 0.463 -0.159 0.491", "O -2.835 -1.994 0.228", "O -0.565 -2.333 1.845", "H 1.442 1.513 -2.528", "H 2.123 -0.025 -2.657", "H 1.950 -1.867 -0.916", "H 0.467 -2.532 -0.714", "H -1.259 -1.489 -2.397", "H -3.199 -2.775 -0.216", "H -0.243 1.602 3.096", "H 1.201 4.319 2.892", "H 2.493 2.321 2.523", "H 1.460 3.479 0.651", "H 1.034 -2.235 -2.231", "H 0.229 0.634 1.043", "H -1.978 -0.030 -2.123", "H -0.113 -1.565 1.423", "H -2.299 -1.523 -0.478", "H -0.957 2.398 1.832", "H -1.422 -2.352 1.364"]}, "run_times": ["search by a learned potential (OrbMol-v2) plus a model of solvation (27 atoms): 613 s on 32 vCPUs (AMD EPYC).", "convergence of saddles, with the descents to their ends, by B3LYP-D4 in C-PCM water, in PySCF, 6 runs (27 atoms): 477 to 769 s each on 8 vCPUs (AMD EPYC).", "relaxation of the lowest candidates by B3LYP-D4 in C-PCM water, in PySCF, 6 runs (27 atoms): 30 to 496 s each on 8 vCPUs (AMD EPYC, Intel Xeon).", "vibrations by B3LYP-D4 in C-PCM water, in PySCF, 10 runs (16 to 27 atoms): 174 to 914 s each on 16 vCPUs (AMD EPYC, Intel Xeon).", "search by a learned potential (OrbMol-v2) plus a model of solvation, 3 runs (11 to 16 atoms): 122 to 238 s each on 16 vCPUs (AMD EPYC).", "relaxation of the lowest candidates by B3LYP-D4 in C-PCM water, in PySCF, 5 runs (2 to 16 atoms): 12 to 183 s each on 4 vCPUs (AMD EPYC, Intel Xeon).", "vibrations by B3LYP-D4 in C-PCM water, in PySCF, 4 runs (2 to 11 atoms): 7 to 154 s each on 4 vCPUs (AMD EPYC).", "search by a learned potential (OrbMol-v2) plus a model of solvation, 2 runs (2 to 7 atoms): 11 to 22 s each on 4 vCPUs (AMD EPYC).", "def2-TZVPD single points in PySCF, in four functionals in SMD water, and in ωB97M-V also in C-PCM and a vacuum, 14 runs (2 to 27 atoms): 11 to 916 s each on 4 vCPUs (AMD EPYC)."]}